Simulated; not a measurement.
{"formula": "BaAl4S7", "space_group": "Pmn2_1", "property": "point defect", "of": {"defect": "Eu on Ba's site"}, "method": {"name": "r²SCAN supercell at one k-point, searched from several starting structures in PBEsol, corrected for its size, and set against HSE06's band edges", "program": "VASP 6.6.1, with our DFT code for the band edges and the permittivity, and pydefect 0.10.1 for the correction", "known_error": "Levels of a 4f shell weren't checked against measurement, but in r²SCAN Eu's lay 1.1 and 2.9 eV nearer the valence band, in two crystals, than an empirical model of spectra puts them; formation energies were 0.5 eV off for Schottky and Frenkel pairs, nearly all in halides, and a like calculation of neutral oxygen vacancies was 0.8 eV off."}, "notes": ["Charges from +3 to −1 were calculated, in a supercell of 96 atoms whose images lie 12.5 Å apart. There, at one mean-value k-point, away from Γ, VASP relaxed 17 defect structures with PBEsol, and then, with r²SCAN, the best at each charge that the defect held. A relaxation stops, often at its first step in the second functional, once it is predicted to gain under 4 meV more in the first or 8 meV in the second, and that gain is counted. One that runs out of steps may have up to 50 meV left. The size correction (after Kumagai and Oba) uses a static permittivity of 11.4 to 14.5 by axis.", "Where Eu has a partly filled d or f shell, its levels are less sure, since r²SCAN misplaces such a shell. Spin–orbit coupling is left out, though it is strong in the f shell of Eu.", "The remaining notes are on the crystal's structure and ground state.", "The gap in r²SCAN is typically 20 to 30% too narrow, by our tests."], "caution": "Some of these results are doubtful; see the notes after them.", "values": {"host_band_gap_eV": 4.15, "stable_charges": [1, 0], "further_charges_may_be_stable": true, "transition_levels": [{"charges": "+1/0", "above_valence_band_eV": null, "below_conduction_band_eV": null}], "formation_energy_with_fermi_level_at_valence_band_top_eV": {"+1": null, "0": 0.5, "-1": 4.9}, "formation_energy_with_fermi_level_in_mid_gap_eV": 0.5, "growth_for_these_energies": {"favours_the_defect": "most", "chemical_potentials_from_elements_at_0_K_eV": {"Eu": -3.33, "Ba": -3.87}, "in_equilibrium_with": ["solid Al₂S₃ from the Materials Project", "solid EuAl₂S₄ from the Materials Project"]}, "unpaired_electrons": {"+1": 6, "0": 7}}, "structure": {"cell": {"a": 14.908, "b": 6.253, "c": 5.924}, "sites": [["Ba", "2a", 0, 0.1566, 0], ["Al", "4b", 0.1194, 0.6711, 0.4009], ["Al", "4b", 0.2479, 0.1848, 0.4179], ["S", "2a", 0, 0.856, 0.5152], ["S", "4b", 0.1168, 0.3283, 0.5058], ["S", "4b", 0.1193, 0.6939, 0.0232], ["S", "4b", 0.2511, 0.1672, 0.0286]], "relaxed_in": "r²SCAN", "starting_structure": "a measured one from the Crystallography Open Database"}, "ground_state": {"method": "r²SCAN", "program": "our DFT code", "energy_above_hull_meV_per_atom": 0, "magnetic_order": "none"}, "notes_on_the_results": {"notes": ["Aligned by the mean electrostatic potential, HSE06's valence-band top lies 0.46 eV below r²SCAN's, and its conduction-band bottom 0.11 eV above r²SCAN's, whose gap is 3.58 eV with the supercell's settings. Unless it is said below, a deep level stays put while those edges move, so its depth changes by that edge's shift.", "No negative state was found to be stable in the gap (though the crossing (0/−1) lies only 0.24 eV inside the conduction band). It isn't clear whether one of its orbitals shifts with a band edge from r²SCAN to HSE06, which leaves its donor level (between 3.37 and 3.83 eV below the conduction-band bottom) unsettled.", "At a charge of +1, with six unpaired electrons and 93% of the atoms' spin on one Eu, it has 8 S at 2.92 to 3.82 Å, where Ba had 12 S at 3.40 to 3.80 Å (of which 4 S are now 4.20 to 4.23 Å away), and lies 0.7 Å off the site. At a charge of 0, with seven unpaired electrons and 99% of the atoms' spin on one Eu, it has 8 S at 3.07 to 3.80 Å, where Ba had 12 S at 3.40 to 3.80 Å (of which 4 S are now 4.12 Å away), and lies 0.6 Å off the site.", "At a charge of +1 the defect can capture an electron from the conduction-band bottom, which frees 3.37 eV. Its luminescence isn't settled, since its level (+1/0) turns on whether one of its orbitals moves with a band edge, which is in doubt, so these numbers are only for information. The atoms then move, by 2.2 amu^½ Å in mass-weighted distance, and give 0.24 eV to phonons, so the emission peaks at 3.13 eV. Of that relaxation, 0.15 eV is the correction for the cell's size, mostly for the ions' polarisation beyond it. The motion and its forces are only those within the cell. By the forces that set off that motion, the phonons' mean energy is 28 meV, and so the Huang–Rhys factor is 8.8. That makes the band 0.19 eV wide at half its height in the cold, and 0.27 eV at 300 K. The two states' parabolas cross 10.1 eV up, which is the classical barrier to capture without light. Any error in HSE06's gap passes into these energies.", "These numbers aren't settled, and are only for information. With the Fermi level at the valence-band top, the formation energy came out at −0.28 eV at a charge of +1. Counted from the valence-band top, the runs put the level (+1/0) at 0.78 eV.", "At a charge of −1, where it isn't stable, the last carriers may be the band's own, which only so small a cell holds near the defect. Each charge's spin was set by Hund's rule. Only the nearest neighbours are listed, so longer bonds may be left out. HSE06 often makes so wide a gap too narrow, by a few tenths of an eV or, in the widest, by over 2 eV, so levels may lie further from one edge or both than is given, and one just inside the true gap may be missed. The edges' error also passes into the formation energies of charged states, and of those with a shallow or localised carrier."]}, "run_times": {"this_property": ["Our DFT code, r²SCAN single point (24 atoms, 18 k-points): 18 s on 4 vCPUs (AMD EPYC).", "Our DFT code, HSE06 single point with band energies (24 atoms, 12 k-points, bands at 3 k-points): 92 s on 16 vCPUs (AMD EPYC).", "Our DFT code, r²SCAN single point with band energies (24 atoms, 36 k-points, bands at 4 k-points): 26 s on 4 vCPUs (AMD EPYC).", "Our DFT code, r²SCAN DFPT Γ-point phonons, permittivity and Born charges with their ground state (24 atoms, 18 k-points, further k-points of its own for the field's response): 72 s on 16 vCPUs (AMD EPYC).", "Our DFT code, r²SCAN DFPT Γ-point phonons with their ground state (24 atoms, 72 k-points): 2.1 min on 16 vCPUs (AMD EPYC).", "pydefect, finite-size charge corrections, 18 runs: 2 to 5 s each on 4 vCPUs, summing to 52 s.", "Its runs, timed or not, include those on the perfect crystal, and any on an element, but not those behind its hull of competing phases."]}}